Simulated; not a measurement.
{"formula": "NiO", "space_group": "Fm-3m", "property": "sound speeds, the Debye temperature, and rough estimates of the thermal conductivity", "method": {"name": "Christoffel's equation for sound, starting from the crystal as relaxed in PBE+U (U = 6.2 eV on Ni)", "program": "dft", "run_in": "PBE+U", "by_quantity": ["Debye temperature, longitudinal speed of sound, transverse speed of sound: PBE+U, from the elastic constants"], "in_general": "The elastic constants, from strained cells in the ground state's own method, give the speeds and the Debye temperature. Cahill's model gives the conductivity of a glass, and Slack's formula a rough one for the crystal, with no scattering calculated and the anharmonicity guessed from Poisson's ratio. In our test on 51 measured crystals, with r²SCAN's elastic constants, Slack's was typically off by a factor of 2.6, either way. The ground state's own program gives the stresses. Our own scripts fit the elastic constants to them, and apply the published formulas."}, "structure": {"cell": {"a": 4.251}, "sites": [["Ni", "4a", 0, 0, 0], ["O", "4b", 0.5, 0.5, 0.5]], "relaxed_in": "PBE+U (U = 6.2 eV on Ni)", "starting_structure": "a measured one from the Crystallography Open Database"}, "values": {"longitudinal_sound_speed_of_a_polycrystal_in_km/s": 6.9, "shear_sound_speed_of_a_polycrystal_in_km/s": 3.83, "Debye_mean_of_the_sound_speeds_in_km/s": 4.26, "highest_sound_speed_in_any_direction_in_km/s": 7.1, "lowest_sound_speed_in_any_direction_in_km/s": 3.66, "acoustic_impedance_of_a_polycrystal_in_MRayl": 44.6, "Debye_temperature_from_the_elastic_constants_in_K": 596, "least_lattice_thermal_conductivity_at_300_K_by_Cahill's_model_in_W/(m_K)": 1.41, "lattice_thermal_conductivity_at_300_K_by_Slack's_formula_in_W/(m_K)": 41.2}, "notes_on_the_results": {"notes": ["Sound, from the elastic constants by the DFT code's PBE+U: in a polycrystal 6.90 km/s lengthwise and 3.83 in shear, from a bulk modulus of 181 GPa, a shear modulus of 94.6 GPa and a density of 6.46 g/cm³. Its acoustic impedance is 44.6 MRayl.", "The three waves' speeds in km/s are 7.10, 3.66 and 3.66 along a. Over all directions they range from 3.66 to 7.10.", "Debye temperature: 596 K, from a mean speed of 4.26 km/s, which is over the single crystal's directions and weights the slowest waves most.", "Cahill's model gives 1.41 W/(m K) at 300 K for the conductivity that its lattice would have as a glass, which is roughly the least that it could have.", "Slack's formula gives 41 W/(m K) at 300 K, for 2 atoms in the primitive cell and a Grüneisen parameter of 1.64, which is only guessed from Poisson's ratio, 0.28. No scattering of phonons was calculated."]}, "run_times": {"this_calculation": ["PBE+U relaxation in a fixed cell for the elastic constants, 5 runs (4 atoms, 500 k-points, spin-polarised, 1 step): 8 to 20 s each on 4 vCPUs (Intel Xeon), summing to 79 s."]}}